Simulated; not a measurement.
{"material": "amorphous Ga₂₁Se₇₉", "family": "infrared chalcogenide glasses", "design": {"base": "Se", "second": "Ga", "second_percent": 21, "third": null, "third_percent": 0, "fourth": null, "fourth_percent": 0}, "nominal_atomic_percent": {"Ga": 21.0, "Se": 79.0}, "method": "One cell of this glass, which learned potentials quenched from the melt and DFT then relaxed. One cell's values scatter about the glass's. The melts were cooled under a load, which was chosen to bring six trial glasses near their measured densities. So fast a quench leaves more disorder than a real glass has, and the composition may really crystallise or unmix. VASP then calculated the cells in r²SCAN+rVV10 at one k-point, without spin. A cell counts as relaxed if no force is over 0.15 eV/Å. A learned potential proposes how the ions follow a strain or a field, and directions in which it slides are pinned. That can leave one cell's modulus a fifth too high. The moduli are Voigt's averages, an upper bound. Neighbours are counted within 0.4 Å of the sum of their covalent radii but not across four-membered rings, and their means are over the atoms. The mean bond length averages each kind of bond's median. The formation energy is from the elements' crystals and molecules, whose runs had their own cutoff and k-meshes, with no correction. The electrons' responses are plain r²SCAN's. The spectrum is of independent electrons on a finer mesh, with the empty bands raised by HSE06's shift. Tauc's line is fitted where α is 100,000 to 400,000 per cm. The index is at 1550 nm, from that spectrum alone. The index leaves out the defects' absorption, below the Tauc gap or under 0.25 eV in r²SCAN. A nearly gapless cell's index can be a fifth from the others'.", "check_against_measurements": {"summary": "Against measurements on chalcogenide films and glasses, this method's mean error, and its root-mean-square error in a change, were: density 3% low and 4% (32 cases, and 1 with no value); Young's modulus 14% low and 20% (32 cases); index 7% high and 11% (18 cases); dielectric constant κ 4% high and 24% (8 cases, and 2 with no value); Tauc gap 22% low and 29% (27 cases). Over amorphous materials of all sorts, they were 1% high and 2% for 50 bond lengths, and 1% high and 13% for 53 coordination numbers. Between like materials the Tauc gap did no better than predicting no change. There were too few cases to judge dielectric constant κ. No formation energy or thermal conductivity was compared.", "properties": {"density": {"bar": "met", "least_change_taken_as_resolved": "10%"}, "Young's modulus": {"bar": "missed, with an error in a change of 20%, against a bar of 13% and 44% for predicting no change", "least_change_taken_as_resolved": "22%"}, "refractive index": {"bar": "missed, with an error in a change of 11%, against a bar of 3.5% and 22% for predicting no change", "least_change_taken_as_resolved": "13%"}, "mean bond length": {"bar": "missed, with an error in a change of 2.7% among films, against a bar of 2% and 22% for predicting no change", "least_change_taken_as_resolved": "4%"}, "mean coordination number": {"bar": "missed, with an error in a change of 13% (15% among films), against a bar of 10% and 69% for predicting no change", "least_change_taken_as_resolved": "17%"}}, "failed": {"Tauc gap, between like materials": "an error in a change of 29%, against a bar of 9% and 24% for predicting no change"}}, "atoms_in_the_cell": {"Ga": 22, "Se": 81}, "density_g_per_cm3": 4.53, "youngs_modulus_gpa": 22.082, "mean_coordination": 2.583, "mean_bond_length_angstrom": 2.397, "formation_energy_ev_per_atom": -0.257, "bulk_modulus_gpa": 17.518, "shear_modulus_gpa": 8.559, "failures": [], "structure_from_the_learned_potential": {"cubic_cell_side_angstrom": 14.26, "positions_angstrom": {"Ga": [[2.881, 10.31, 8.014], [7.174, 2.27, 12.297], [0.203, 8.655, 7.141], [6.375, 0.012, 1.446], [0.17, 3.351, 3.868], [12.125, 13.539, 12.56], [7.475, 14.08, 6.413], [1.696, 5.469, 6.679], [0.787, 8.99, 11.258], [2.194, 8.648, 1.539], [3.024, 2.064, 2.051], [3.396, 8.212, 5.196], [5.912, 2.482, 4.203], [3.669, 5.05, 3.415], [3.995, 9.356, 12.647], [6.275, 2.499, 8.706], [4.518, 13.295, 8.554], [14.103, 14.036, 2.636], [3.648, 1.741, 11.46], [5.205, 10.655, 1.698], [6.027, 9.852, 9.772], [5.69, 12.81, 12.476]], "Se": [[8.704, 3.736, 13.544], [8.116, 7.545, 6.561], [2.243, 3.767, 5.01], [10.411, 9.49, 13.892], [3.682, 6.687, 6.986], [10.958, 0.706, 4.678], [12.725, 9.577, 11.491], [1.389, 2.468, 11.916], [5.847, 10.644, 13.55], [1.975, 10.556, 12.542], [13.265, 2.085, 5.582], [14.121, 13.397, 11.244], [11.189, 6.378, 12.688], [3.799, 7.486, 0.044], [3.889, 0.021, 0.935], [13.366, 8.624, 3.081], [8.682, 9.559, 7.588], [10.642, 0.022, 8.451], [6.687, 12.238, 2.63], [0.449, 12.573, 0.84], [9.71, 6.794, 3.468], [12.071, 5.026, 7.776], [10.163, 10.505, 3.159], [12.525, 10.735, 3.475], [0.577, 1.983, 1.903], [13.742, 5.253, 9.451], [4.081, 1.409, 9.048], [2.263, 7.057, 3.422], [5.591, 9.047, 4.609], [11.648, 7.656, 10.705], [7.251, 2.185, 6.423], [7.957, 1.617, 10.139], [8.367, 9.222, 9.872], [11.502, 1.296, 13.718], [10.244, 6.915, 5.745], [5.839, 8.401, 2.354], [8.769, 12.921, 8.063], [11.49, 4.17, 1.857], [13.09, 5.218, 3.221], [10.259, 12.396, 11.51], [4.813, 8.135, 10.829], [7.37, 14.25, 13.454], [3.594, 4.154, 1.234], [7.5, 1.817, 2.522], [4.023, 0.962, 3.919], [1.691, 8.42, 9.091], [12.297, 9.571, 7.536], [5.364, 13.026, 6.327], [2.684, 6.066, 12.661], [2.882, 10.829, 2.137], [7.409, 7.231, 13.365], [11.219, 2.713, 11.874], [5.789, 4.853, 4.451], [8.847, 13.714, 4.278], [6.154, 12.32, 10.181], [0.856, 13.159, 4.616], [9.237, 5.821, 9.417], [0.179, 1.256, 10.32], [1.294, 4.07, 8.613], [2.347, 12.437, 8.853], [9.524, 11.55, 5.134], [8.659, 8.467, 0.749], [5.052, 3.288, 12.5], [14.147, 8.545, 0.85], [3.508, 13.822, 12.783], [0.552, 6.851, 12.441], [9.559, 4.48, 3.173], [12.451, 13.225, 7.416], [9.422, 11.679, 13.555], [0.769, 0.665, 6.162], [10.322, 3.763, 8.794], [1.807, 9.989, 5.817], [7.122, 5.207, 0.224], [5.18, 9.857, 7.541], [12.892, 11.419, 8.868], [12.457, 12.17, 0.27], [7.29, 5.284, 10.5], [13.957, 6.605, 6.044], [5.794, 4.85, 8.758], [11.675, 14.024, 2.558], [12.58, 4.503, 12.652]]}}, "structure_relaxed_by_dft": {"cubic_cell_side_angstrom": 14.272, "positions_angstrom": {"Ga": [[2.763, 10.443, 7.974], [7.148, 2.212, 12.413], [0.245, 8.731, 7.12], [6.276, 14.227, 1.526], [0.207, 3.492, 4.028], [11.975, 13.596, 12.478], [7.609, 13.696, 6.509], [1.898, 5.555, 6.787], [0.792, 9.055, 11.245], [2.203, 8.44, 1.425], [2.996, 2.094, 2.13], [3.413, 8.314, 5.112], [5.864, 2.335, 4.279], [3.788, 4.997, 3.547], [3.982, 9.407, 12.521], [6.357, 2.363, 8.864], [4.375, 13.352, 8.882], [13.924, 0.02, 2.554], [3.597, 1.748, 11.571], [5.098, 10.573, 1.632], [6.144, 10.083, 9.847], [5.625, 12.847, 12.616]], "Se": [[8.624, 3.651, 13.781], [8.152, 7.451, 6.657], [2.314, 3.765, 5.157], [10.539, 9.387, 13.805], [3.867, 6.887, 6.969], [10.823, 0.556, 4.718], [12.744, 9.636, 11.448], [1.358, 2.55, 12.034], [5.827, 10.625, 13.521], [1.999, 10.655, 12.458], [13.152, 2.235, 5.652], [13.957, 13.609, 11.113], [11.151, 6.482, 12.712], [3.857, 7.456, 14.119], [3.794, 0.032, 1.019], [13.472, 8.586, 3.081], [8.701, 9.582, 7.529], [10.712, 0.041, 8.417], [6.569, 12.141, 2.624], [0.37, 12.995, 0.686], [9.626, 6.805, 3.407], [12.292, 5.203, 7.709], [10.352, 10.48, 2.944], [12.721, 10.76, 3.214], [0.547, 2.231, 1.981], [13.856, 5.331, 9.531], [4.056, 1.449, 9.133], [2.363, 6.987, 3.426], [5.652, 9.008, 4.508], [11.679, 7.672, 10.705], [7.028, 1.712, 6.528], [8.014, 1.481, 10.296], [8.415, 9.307, 9.832], [11.411, 1.418, 13.551], [10.222, 6.873, 5.692], [5.867, 8.349, 2.267], [8.988, 12.734, 8.179], [11.525, 4.017, 2.057], [12.905, 5.226, 3.531], [10.146, 12.407, 11.45], [4.819, 8.305, 10.611], [7.339, 14.227, 13.588], [3.812, 4.12, 1.354], [7.49, 1.66, 2.671], [3.936, 0.885, 3.976], [1.756, 8.486, 9.048], [12.347, 9.631, 7.455], [5.312, 12.601, 6.654], [2.734, 6.012, 12.534], [2.757, 10.684, 1.983], [7.466, 7.273, 13.36], [11.072, 2.903, 11.764], [5.841, 4.685, 4.717], [8.802, 13.455, 4.289], [6.182, 12.497, 10.289], [0.739, 13.367, 4.521], [9.462, 5.785, 9.4], [0.073, 1.513, 10.366], [1.53, 4.276, 8.806], [2.192, 12.521, 8.89], [9.617, 11.268, 4.988], [8.754, 8.471, 0.717], [5.061, 3.316, 12.478], [14.174, 8.14, 0.826], [3.442, 13.849, 12.844], [0.609, 6.849, 12.313], [9.41, 4.516, 3.008], [12.474, 13.154, 7.341], [9.442, 11.537, 13.484], [0.431, 0.621, 6.257], [10.58, 3.8, 8.746], [1.809, 10.095, 5.739], [7.049, 5.267, 0.196], [5.225, 10.304, 7.465], [12.926, 11.425, 8.884], [12.506, 12.197, 0.105], [7.456, 5.266, 10.447], [14.141, 6.628, 6.079], [6.087, 4.721, 8.634], [11.51, 14.241, 2.518], [12.45, 4.558, 12.76]]}}, "run_times": ["melt and quench on a learned NEP in LAMMPS, and an anneal on PET-MAD-S 1.6, 6 runs (97 to 104 atoms): 869 to 1,240 s each on 4 vCPUs (AMD EPYC, Intel Xeon).", "r²SCAN+rVV10 relaxation in VASP, 6 runs (97 to 104 atoms): 613 to 1,296 s each on 16 vCPUs (AMD EPYC, Intel Xeon).", "a step, with no result, 4 runs: 114 to 194 s each on 16 vCPUs (AMD EPYC, Intel Xeon).", "r²SCAN+rVV10 elastic constants in VASP, 6 runs (97 to 104 atoms): 1,122 to 1,575 s each on 16 vCPUs (AMD EPYC, Intel Xeon).", "HSE06 levels in VASP, 4 runs (97 to 104 atoms): 161 to 1,620 s each on 16 vCPUs (AMD EPYC, Intel Xeon).", "r²SCAN optical spectrum in VASP, 4 runs (97 to 104 atoms): 663 to 1,254 s each on 16 vCPUs (AMD EPYC, Intel Xeon)."]}